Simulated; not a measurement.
{"formula": "ScTi4Co5", "space_group": "P4/mmm", "property": "orbital make-up of the electronic states", "method": {"name": "r²SCAN, with Löwdin's projections of the states", "program": "our DFT code", "known_error": "In our tests on 61 crystals, our DFT code and VASP agreed within 0.05 eV on a centre and 1 point on a share nine times in ten, but another choice of orbitals often changes a share by 10 to 60% of itself, and typically moves a centre by 0.1 eV, or by 0.3 for an early metal's d and 0.7 for a metal's p."}, "notes": ["Our DFT code projects the states on free atoms' orbitals, made orthogonal by Löwdin's method, and our own script averages over energy, so counts and shares are approximate.", "A shell's centre is the mean energy of the middle 80% of its filled states, over all its element's atoms, and its marks are the means around their 10% and 90% points. Its count includes its share of the bonds, so a formally empty shell has one too.", "Energies are from the Fermi level, and states are counted down to −12 eV, or −17 for Sc 3d and Ti 3d. A shell may have gaps between its marks, so its centre is a mean and needn't be a level. Weight in a distant band can pull a mark far out, and the centre too.", "Densities of states are of both spins, and are converged to about 5%, except beside narrow peaks and in dips. Those at the Fermi level are averaged over about 0.1 eV, so beside a steep edge they take in its tail.", "The rest of the states lies in shells that aren't named, such as most elements' outer s, or in no orbital, as between the atoms. Most metals' empty p shells aren't projected on, so their neighbours' counts and shares take in part of that weight.", "The d shell of Sc is wide enough to take in part of the neighbours' states, so its weight in the filled states and at the Fermi level can be too high.", "The remaining notes are on the crystal's structure and ground state.", "r²SCAN puts the magnetic metals Cr, Fe and Co too low in energy beside many of their compounds, so one that has been made can seem unstable, most of all where that element is among its competing phases.", "r²SCAN can give a metal moments that are too large, or that the real one lacks, and can choose the wrong order."], "values": {"filled_shells": {"Sc 3d": {"electrons_per_atom": 2.0, "centre_eV": -2.06, "lower_mark_eV": -3.9, "upper_mark_eV": -0.6}, "Ti 3d": {"electrons_per_atom": 2.9, "centre_eV": -2.35, "lower_mark_eV": -4.1, "upper_mark_eV": -0.6}, "Co 3d": {"electrons_per_atom": 7.8, "centre_eV": -2.51, "lower_mark_eV": -3.9, "upper_mark_eV": -1.3}}, "states_at_the_fermi_level_per_eV_per_atom": 0.51, "mean_states_per_eV_per_atom_in_ranges_from_the_fermi_level": {"−1.5 to 0 eV": 0.78, "−0.3 to 0 eV": 0.44, "0 to 0.3 eV": 0.55, "0 to 1.5 eV": 1.25}, "shares_at_the_fermi_level_percent": {"Ti 3d": 54, "Co 3d": 18, "Sc 3d": 7, "the rest": 22}, "states_at_the_fermi_level_per_eV_per_atom_of_its_element": {"Sc 3d": 0.35, "Ti 3d": 0.68, "Co 3d": 0.18}}, "structure": {"cell": {"a": 3.013, "c": 15.179}, "sites": [["Sc", "1a", 0, 0, 0], ["Ti", "2g", 0, 0, 0.2047], ["Ti", "2g", 0, 0, 0.402], ["Co", "1d", 0.5, 0.5, 0.5], ["Co", "2h", 0.5, 0.5, 0.1147], ["Co", "2h", 0.5, 0.5, 0.3054]], "relaxed_in": "r²SCAN", "starting_structure": "a calculated one from the Alexandria database"}, "ground_state": {"method": "r²SCAN", "program": "our DFT code", "energy_above_hull_meV_per_atom": 2, "magnetic_order": "ferromagnetic"}, "notes_on_the_results": {"notes": ["Within 1.5 eV of the Fermi level the density of states, per eV and atom and averaged over about 0.1 eV, is highest (2.47) at +1.20 eV. Within 1.5 eV of the Fermi level it is lowest (0.39) at −0.50 eV."]}, "run_times": {"this_property": ["Our DFT code, r²SCAN single point with density of states (10 atoms, 432 k-points, 2,420-point k-mesh for the density of states, spin-polarised): 50 s on 16 vCPUs (AMD EPYC)."]}}